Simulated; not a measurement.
{"formula": "Cs3Bi3SnS8", "space_group": "R-3m", "property": "Bader charges", "method": {"name": "r²SCAN+rVV10, with Bader's analysis of the density", "program": "our DFT code", "known_error": "In our tests on over 100 crystals, our DFT code's and VASP's mean charges of an element differed by 0.01 e in the median, and by about 0.3 e at most, in perchlorates, where our DFT code's match a calculation with all the electrons."}, "notes": ["Sites are numbered by element in the order of the structure's list, and are given only where an element's atoms differ by 0.05 e or more.", "A Bader charge is not an oxidation state: in a salt it's usually smaller, and in an alloy it also counts how the atoms share the space.", "Our own script averages the atoms' charges, and gives any maximum of the density on a bond between two like atoms of a non-metal or metalloid to those atoms.", "The values leave out spin–orbit coupling."], "caution": "The crystal's structure or ground state is in some doubt; see the notes after the results.", "values": {"mean_charges_e": {"Cs": 0.81, "Bi": 1.38, "Sn": 1.7, "S": -1.03}, "charges_of_unlike_sites_e": {"S1": -1.07, "S2": -1.02}, "mean_basin_volumes_Å3": {"Cs": 36.4, "Bi": 22.4, "Sn": 15.1, "S": 31.3}}, "structure": {"cell": {"a": 8.079, "c": 24.745}, "sites": [["Cs", "9d", 0.5, 0, 0.5], ["Bi", "9e", 0.5, 0, 0], ["Sn", "3a", 0, 0, 0], ["S", "6c", 0, 0, 0.2694], ["S", "18h", 0.1534, 0.8466, 0.0597]], "relaxed_in": "r²SCAN+rVV10", "starting_structure": "a calculated one from the Alexandria database"}, "ground_state": {"method": "r²SCAN+rVV10", "program": "our DFT code", "energy_above_hull_meV_per_atom": 34, "magnetic_order": "none"}, "notes_on_the_results": {"notes": ["The basins leave out 5% of the cell, where the density is under 0.001 electrons per bohr³.", "The remaining notes are on the crystal's structure and ground state.", "Spin–orbit coupling narrows the gap in r²SCAN+rVV10 little, if at all. In our tests on such compounds of Pb, Bi or Po, that gap was typically 20 to 30% narrower than HSE06's, which may itself be too wide."]}, "run_times": {"this_property": ["Our DFT code, r²SCAN+rVV10 single point with Bader charges (15 atoms, 108 k-points): 48 s on 4 vCPUs (Intel Xeon)."]}}